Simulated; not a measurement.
{"subject": "Diffusion of one W adatom on Ag(111) under 1.5% of biaxial compression", "series": ["Adatoms on Ag(111) under 1.5% of biaxial compression, in which the adatom changes", "W adatoms on Ag(111), under strain, in which the biaxial strain changes"], "substrate": "The cell has Ag₆₄ and one adatom, in 11.36 × 11.36 Å at 60°, and is 22.6 Å high. It was cut from the fcc crystal (a = 4.077 Å in r²SCAN+rVV10), with close-packed rows along x, and its lowest 32 atoms are held. The clean slab was relaxed in each semilocal method, also from one random shake, which found nothing lower by over 0.02 eV. No other reconstruction was tried, whatever the real face does.", "method": {"r²SCAN+rVV10": "Plane-wave PAW in the DFT code, with a cutoff of 450 eV (the middle of a smooth one), 3 × 3 k-points centred on Γ, Gaussian smearing of 0.15 eV extrapolated to zero, and a dipole correction. Spin is collinear, with a free moment. Each site and saddle is converged to 0.03 eV/Å on DFT's own forces, and each saddle's DFT curvature along its path is negative or nearly zero, unless a doubt says otherwise. Forces had an SCF tolerance of 1e-6 eV an atom, which is looser than the default. Each energy had the default, and the program's search for lower electronic states.", "PBEsol": "Converged in the same way at its own lattice constant (-0.6%), with a cutoff of 420 eV. Its points began at r²SCAN+rVV10's, and it had no search of its own for other sites or paths.", "RPBE": "Converged in the same way at its own lattice constant (+3.3%), with a cutoff of 420 eV. Its points began at r²SCAN+rVV10's, and it had no search of its own for other sites or paths.", "search": "The learned potential PET-MAD-S v1.6.0 and then PET-OMat-S v1.0.0, corrected to this case's 14 r²SCAN+rVV10 points, proposed the structures. From 6 unlike places it found 2 sites and traced 1 path between sites, and 4 exchanges with one surface atom, of which DFT followed the lowest if it came within about 0.6 eV of the hops. Every energy here is DFT's, but which sites a saddle joins, and the stability of each point in other directions, rest on that corrected potential. An exchange that DFT didn't follow can still end far below the adatom's lowest site.", "left_out": "The energies have no zero-point or thermal part, and no spin–orbit coupling. The cell is neutral, and the surface has no defects but those named."}, "known_errors": ["No measurement on a strained, capped, alloyed or partly covered metal was compared. Against 87 measured barriers on flat faces, mostly of metals, r²SCAN+rVV10's median error is 26% (0.08 eV), more often too high than too low, which misses our mark of 20%. Between cases that share an adatom or a substrate and differ by over 0.1 eV, it has the right order in 169 of 186 pairs, with a mean error of 47% of the mean difference. The measurements have errors too, and those of different laboratories sometimes differ severalfold. On the 67 that all three have, the median errors are 25% in r²SCAN+rVV10, 26% in PBEsol and 19% in RPBE.", "Against 26 measured adsorption energies of metal atoms, nearly all on metals, r²SCAN+rVV10's median error is 26% (0.53 eV; always guessing the measured median gives 15%), and it binds too strongly in 21. That misses our mark of 10%.", "A harder search from other starts, begun on another potential, was made for 24 random cases of this sort. It changed none of 31 barriers by over 0.03 eV, and 2 more had a value in only one of the searches. Rearranged structures are only met by chance, and it met one over 0.1 eV below the usual search's lowest in 1 of those cases. In one its lowest site was 1.6 eV (20%) higher.", "In 15 random cases on flat metals, two more layers with a finer k-mesh and more vacuum changed barriers by a mean of 0.01 eV (2% of their mean size) and at most 0.03 eV, and adsorption energies by a mean of 0.04 eV (1% or less of their mean size) and at most 0.14 eV. In 1 case the larger cell gave no barrier. In one more the two cells' lowest sites were unlike structures, 2.8 eV apart.", "In 11 random cases on flat metals, a wider cell changed barriers by a mean of 0.01 eV (3% of their mean size) and at most 0.07 eV, and adsorption energies by a mean of 0.04 eV (1% of their mean size) and at most 0.11 eV. In one more the two cells' lowest sites were unlike structures, 1.1 eV apart."], "meanings": "An adsorption energy is from the clean slab and the free atom, and is negative where the atom binds. A barrier for hopping is the highest saddle on the lowest route that was found from the adatom's lowest site to a copy of it, less that site's energy. A structure counts as rearranged, and not as a site, if an atom of the slab has left its place, or if the adatom lies over 2 Å below where it would touch the slab from above (by covalent radii).", "energies_eV": {"barrier for hopping, in the easiest direction": {"r²SCAN+rVV10": 0.033, "PBEsol": 0.031, "RPBE": 0.024}, "adsorption energy": {"r²SCAN+rVV10": -2.288, "PBEsol": -2.695, "RPBE": -1.791}}, "agreement_between_methods": ["The barrier for hopping spans 0.009 eV among these 3 methods, or 31% of their mean size.", "The adsorption energy spans 0.904 eV among these 3 methods, or 40% of their mean size.", "They agree on the sign of each energy that more than one of them gives."], "rates_per_second": {"about": "At 25, 100, 250 and 400 °C, for crossing one copy of that saddle from the site that its barrier counts from, by transition-state theory with no tunnelling or recrossing. Every method takes r²SCAN+rVV10's prefactors, which treat the adatom alone, on a held slab, as a quantum harmonic oscillator. The prefactors haven't been checked against measurements, and an error of 0.1 eV in a barrier changes a rate 49-fold at 25 °C and 5.6-fold at 400 °C.", "hopping, in the easiest direction": {"prefactor": "1.0e12, 1.0e12, 1.0e12, 1.0e12 (from vibrations of 1.3, 1.4 and 2.9 THz at the site, and 1.8 and 2.9 THz across the saddle)", "note": "The barrier is under 3 kT from 25 °C in r²SCAN+rVV10, PBEsol and RPBE. The motion is then no longer by separate hops, and the rate is only a scale.", "r²SCAN+rVV10": "2.8e11, 3.6e11, 4.9e11, 5.7e11", "PBEsol": "3.0e11, 3.9e11, 5.1e11, 5.9e11", "RPBE": "4.0e11, 4.8e11, 5.9e11, 6.7e11", "fastest_over_slowest": "1.4, 1.3, 1.2, 1.2"}}, "routes_in_r²SCAN+rVV10": {"barrier for hopping, in the easiest direction": "Routes of this height span the whole plane. On the corrected potential one of them has 2 moves, of 1.6 and 1.6 Å, and advances by (1.4, 2.5) Å."}, "sites_and_saddles_in_r²SCAN+rVV10": {"lowest site": {"place": "an fcc hollow (above no atom of the second layer)", "nearest_neighbours_A": "2 Ag at 2.76, 1 Ag at 2.77", "height_over_the_clean_slab's_outermost_atom_A": 2.15, "most_displaced_atom_of_the_slab": "Ag, by 0.06 Å", "adatom's_Bader_charge_e": 0.25, "adatom's_Hirshfeld_moment_muB": 4.4, "cell's_moment_muB": 5.25, "change_in_the_work_function_eV": -0.38, "atoms_around_the_adatom_A": "W 0.00 0.00 0.00; Ag -1.44 -0.85 -2.19; Ag 0.02 1.68 -2.19; Ag 1.47 -0.85 -2.18; Ag -2.82 1.63 -2.12; Ag 0.02 -3.28 -2.12; Ag 2.85 1.63 -2.12"}, "saddle of the hop": {"energy_over_the_lowest_site_eV": 0.033, "place": "a bridge", "nearest_neighbours_A": "2 Ag at 2.70, 1 Ag at 3.01", "height_over_the_clean_slab's_outermost_atom_A": 2.13, "most_displaced_atom_of_the_slab": "Ag, by 0.14 Å", "adatom's_Bader_charge_e": 0.24, "adatom's_Hirshfeld_moment_muB": 4.38, "cell's_moment_muB": 5.23, "change_in_the_work_function_eV": -0.37, "adatom's_rough_share_of_the_motion_along_the_path": 0.94, "atoms_around_the_adatom_A": "W 0.00 0.00 0.00; Ag -0.62 -1.39 -2.24; Ag 0.89 1.23 -2.24; Ag -1.94 1.12 -2.01; Ag 2.21 -1.27 -2.01; Ag -3.43 -1.31 -2.11; Ag -0.57 3.63 -2.12"}, "other site 1": {"energy_over_the_lowest_site_eV": 0.014, "place": "an hcp hollow (above an atom of the second layer)", "nearest_neighbours_A": "3 Ag at 2.77", "height_over_the_clean_slab's_outermost_atom_A": 2.16, "most_displaced_atom_of_the_slab": "Ag, by 0.05 Å", "adatom's_Bader_charge_e": 0.25, "adatom's_Hirshfeld_moment_muB": 4.41, "cell's_moment_muB": 5.25, "change_in_the_work_function_eV": -0.38, "atoms_around_the_adatom_A": "W 0.00 0.00 0.00; Ag 1.45 0.84 -2.20; Ag -1.46 0.84 -2.20; Ag 0.00 -1.68 -2.20; Ag 0.00 3.27 -2.13; Ag 2.83 -1.64 -2.13; Ag -2.83 -1.64 -2.13"}}, "clean_surface": {"work_function_eV": {"r²SCAN+rVV10": 4.55, "PBEsol": 4.66, "RPBE": 4.27}, "top_layer's_d_band_centre_from_the_Fermi_level_eV": {"r²SCAN+rVV10": {"Ag": -4.51}}}, "free_atom": {"moment_muB": {"r²SCAN+rVV10": 6.0, "PBEsol": 6.0, "RPBE": 6.0}, "note": "Each is that method's lowest state, while the real atom has 4 unpaired electrons (by ASE's table)."}, "run_times": ["r²SCAN+rVV10 relaxation of a bulk metal in the DFT code (1 atoms): 8 s on 8 vCPUs (AMD EPYC).", "r²SCAN+rVV10 relaxation of a clean slab (64 atoms): 290 s on 16 vCPUs (AMD EPYC).", "search for sites and paths on the learned potential PET-MAD-S v1.6.0 (65 atoms): 394 s on 8 vCPUs (AMD EPYC).", "r²SCAN+rVV10 single points that steer the search in the DFT code, 5 runs (65 atoms): 131 to 440 s each on 16 vCPUs (AMD EPYC, Intel Xeon).", "search for sites and paths on the learned potential PET-OMat-S v1.0.0, corrected to the DFT points so far, 3 runs (65 atoms): 63 to 419 s each on 8 vCPUs (AMD EPYC, Intel Xeon).", "r²SCAN+rVV10 points that settle a minimum, and its search for lower states, in the DFT code, 2 runs (65 atoms): 272 to 500 s each on 16 vCPUs (AMD EPYC).", "r²SCAN+rVV10 points that settle a saddle, and its search for lower states, in the DFT code (65 atoms): 581 s on 16 vCPUs (Intel Xeon).", "r²SCAN+rVV10 single point of a clean slab, with the search for lower states, in the DFT code (64 atoms): 331 s on 16 vCPUs (AMD EPYC).", "r²SCAN+rVV10 states of a free atom in the DFT code (1 atoms): 31 s on 8 vCPUs (AMD EPYC).", "r²SCAN+rVV10 single points for the adatom's vibrations in the DFT code, 2 runs (65 atoms): 746 to 764 s each on 16 vCPUs (Intel Xeon 6975P-C).", "PBEsol relaxation of a bulk metal in the DFT code (1 atoms): 8 s on 8 vCPUs (AMD EPYC).", "PBEsol relaxation of a clean slab, 2 runs (64 atoms): 42 to 643 s each on 16 vCPUs (Intel Xeon).", "PBEsol single point of a clean slab, with the search for lower states, in the DFT code (64 atoms): 177 s on 16 vCPUs (AMD EPYC).", "PBEsol states of a free atom in the DFT code (1 atoms): 13 s on 8 vCPUs (AMD EPYC).", "PBEsol points that settle a minimum, and its search for lower states, in the DFT code, 2 runs (65 atoms): 239 to 252 s each on 16 vCPUs (AMD EPYC).", "PBEsol points that settle a saddle, and its search for lower states, in the DFT code (65 atoms): 328 s on 16 vCPUs (Intel Xeon).", "RPBE relaxation of a bulk metal in the DFT code (1 atoms): 8 s on 8 vCPUs (AMD EPYC).", "RPBE relaxation of a clean slab, 2 runs (64 atoms): 30 to 497 s each on 16 vCPUs (AMD EPYC 9755).", "RPBE single point of a clean slab, with the search for lower states, in the DFT code (64 atoms): 641 s on 16 vCPUs (Intel Xeon).", "RPBE states of a free atom in the DFT code (1 atoms): 13 s on 8 vCPUs (AMD EPYC).", "RPBE points that settle a minimum, and its search for lower states, in the DFT code, 2 runs (65 atoms): 193 to 453 s each on 16 vCPUs (AMD EPYC, Intel Xeon).", "RPBE points that settle a saddle, and its search for lower states, in the DFT code (65 atoms): 408 s on 16 vCPUs (Intel Xeon)."]}